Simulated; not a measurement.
{"material": "amorphous Si₅₅Ge₄₅ oxide", "family": "silicate glasses and oxynitrides", "design": {"base": "Si", "second": "Ge", "second_percent": 45, "third": null, "third_percent": 0, "fourth": null, "fourth_percent": 0, "nitrogen": 0}, "nominal_atomic_percent": {"Ge": 15.0, "O": 66.67, "Si": 18.33}, "method": "One cell of this glass, which learned potentials quenched from the melt and DFT then relaxed. One cell's values scatter about the glass's. Springs kept the hot anions from pairing. So fast a quench leaves more disorder than a real glass has, and the composition may really crystallise or unmix. VASP then calculated the cells in r²SCAN+rVV10 at one k-point, without spin. A cell counts as relaxed if no force is over 0.15 eV/Å. A learned potential proposes how the ions follow a strain or a field, and directions in which it slides are pinned. That can leave one cell's modulus a fifth too high. The moduli are Voigt's averages, an upper bound. Neighbours are counted within 1.32 times the cation's usual distance to its three nearest anions, and their means are over the cations. The mean bond length averages each kind of bond's median. The formation energy is from the elements' crystals and molecules, whose runs had their own cutoff and k-meshes, with no correction. The electrons' responses are plain r²SCAN's. The spectrum is of independent electrons on a finer mesh, with the empty bands raised by HSE06's shift. Tauc's line is fitted where α is 30,000 to 200,000 per cm, and no gap is given where it ends well below the cells' lowest transitions. The index is at 633 nm, from ε∞ in a finite field, with that spectrum's dispersion.", "check_against_measurements": {"summary": "Against measurements on dense films and bulk glasses of oxides and oxynitrides, this method's mean error, and its root-mean-square error in a change, were: density 1% low and 5% (45 cases); Young's modulus 18% low and 21% (29 cases); index 1% high and 3% (34 cases); dielectric constant κ 3% low and 37% (76 cases); Tauc gap 13% low and 23% (31 cases, and 1 with no value). Over amorphous materials of all sorts, they were 1% high and 2% for 50 bond lengths, and 1% high and 13% for 53 coordination numbers. No formation energy or thermal conductivity was compared.", "properties": {"density": {"bar": "met", "least_change_taken_as_resolved": "12%"}, "Young's modulus": {"bar": "missed, with an error in a change of 21% (23% among films), against a bar of 11% and 64% for predicting no change", "least_change_taken_as_resolved": "26%"}, "refractive index": {"bar": "missed, with an error in a change of 4.1% among films, against a bar of 3.5% and 19% for predicting no change", "least_change_taken_as_resolved": "7%"}, "dielectric constant κ": {"bar": "missed, with an error in a change of 37% (45% among films), against a bar of 15% and 90% for predicting no change", "least_change_taken_as_resolved": "57%"}, "Tauc gap": {"bar": "missed, with an error in a change of 23%, against a bar of 9% and 39% for predicting no change", "least_change_taken_as_resolved": "26%"}, "mean bond length": {"bar": "missed, with an error in a change of 2.7% among films, against a bar of 2% and 22% for predicting no change", "least_change_taken_as_resolved": "4%"}, "mean coordination number": {"bar": "missed, with an error in a change of 13% (15% among films), against a bar of 10% and 69% for predicting no change", "least_change_taken_as_resolved": "17%"}}}, "atoms_in_the_cell": {"Ge": 15, "O": 66, "Si": 18}, "density_g_per_cm3": 2.986, "youngs_modulus_gpa": 58.201, "mean_coordination": 4.0, "mean_bond_length_angstrom": 1.678, "formation_energy_ev_per_atom": -2.399, "static_dielectric_constant": 4.794, "refractive_index": 1.552, "tauc_gap_ev": 5.255, "bulk_modulus_gpa": 34.348, "shear_modulus_gpa": 23.9, "electronic_dielectric_constant": 2.374, "hse06_gap_between_levels_at_gamma_ev": 5.626, "failures": [], "structure_from_the_learned_potential": {"cubic_cell_side_angstrom": 11.426, "positions_angstrom": {"Ge": [[7.068, 8.197, 1.185], [4.912, 9.065, 11.123], [6.556, 0.481, 6.866], [0.088, 6.192, 2.664], [4.283, 7.368, 4.517], [7.201, 2.655, 9.364], [3.436, 3.478, 1.096], [3.959, 0.181, 4.913], [7.79, 5.436, 10.811], [1.714, 10.181, 6.877], [1.629, 6.41, 9.576], [5.332, 4.481, 5.555], [10.001, 6.371, 8.534], [2.94, 2.838, 6.1], [10.9, 1.689, 2.948]], "O": [[8.721, 6.446, 9.719], [3.04, 3.125, 2.751], [6.692, 9.088, 11.115], [0.648, 9.255, 5.833], [0.069, 6.994, 9.122], [1.436, 9.692, 3.432], [4.77, 8.072, 7.364], [6.767, 4.345, 9.8], [10.365, 9.863, 2.771], [7.255, 7.844, 6.483], [4.571, 6.018, 5.563], [4.671, 2.474, 0.41], [8.93, 6.101, 5.282], [9.894, 2.487, 1.767], [9.198, 3.525, 6.051], [6.088, 0.476, 1.548], [2.513, 7.583, 1.829], [10.356, 4.736, 8.036], [8.066, 10.65, 3.724], [1.509, 5.205, 2.874], [2.235, 4.108, 5.13], [9.174, 8.628, 4.837], [2.222, 9.028, 8.045], [4.215, 9.16, 9.585], [2.625, 7.769, 4.809], [3.083, 6.707, 8.67], [2.822, 1.506, 4.954], [0.978, 0.088, 7.74], [2.183, 2.432, 7.588], [11.206, 4.002, 0.021], [9.929, 1.023, 4.224], [7.34, 1.696, 3.91], [4.295, 11.02, 3.314], [6.348, 1.598, 8.205], [8.138, 0.541, 6.104], [8.019, 4.203, 3.8], [6.003, 9.225, 2.25], [8.436, 8.314, 2.259], [10.232, 5.063, 2.342], [9.698, 7.54, 7.278], [5.33, 8.715, 4.966], [0.889, 9.58, 0.921], [6.263, 10.205, 7.159], [6.928, 4.67, 6.213], [5.368, 0.883, 5.654], [5.49, 3.653, 4.01], [4.66, 6.723, 2.935], [4.212, 10.294, 0.727], [7.032, 1.747, 10.853], [0.058, 7.095, 1.17], [3.217, 10.462, 5.999], [4.704, 7.464, 0.384], [10.973, 2.228, 7.291], [0.652, 2.158, 9.623], [1.64, 4.688, 9.773], [1.94, 7.628, 10.8], [8.8, 2.71, 8.67], [0.471, 0.467, 2.193], [2.09, 2.874, 0.207], [0.491, 2.88, 3.658], [7.191, 6.49, 0.673], [0.134, 7.36, 3.98], [6.753, 3.027, 1.774], [3.678, 5.203, 0.925], [8.696, 4.264, 0.28], [4.473, 3.442, 6.642]], "Si": [[6.891, 3.132, 3.362], [1.329, 8.027, 0.793], [8.38, 0.627, 4.49], [3.852, 6.698, 1.527], [1.017, 3.426, 10.584], [0.841, 1.678, 8.074], [5.187, 10.627, 2.015], [10.024, 3.982, 1.127], [9.795, 3.296, 7.535], [3.577, 8.239, 8.417], [1.216, 8.485, 4.502], [8.291, 4.638, 5.329], [1.817, 3.785, 3.592], [6.144, 1.904, 0.775], [0.422, 10.284, 2.318], [5.931, 8.762, 6.498], [8.758, 7.559, 5.966], [8.978, 9.344, 3.399]]}}, "structure_relaxed_by_dft": {"cubic_cell_side_angstrom": 11.381, "positions_angstrom": {"Ge": [[7.025, 8.164, 1.182], [4.891, 9.035, 11.059], [6.522, 0.485, 6.835], [0.085, 6.171, 2.64], [4.27, 7.346, 4.494], [7.165, 2.644, 9.32], [3.416, 3.446, 1.101], [3.922, 0.174, 4.901], [7.732, 5.412, 10.759], [1.695, 10.123, 6.865], [1.648, 6.354, 9.539], [5.318, 4.47, 5.561], [9.968, 6.353, 8.504], [2.928, 2.829, 6.117], [10.867, 1.692, 2.944]], "O": [[8.674, 6.429, 9.68], [3.045, 3.106, 2.768], [6.676, 9.066, 11.064], [0.62, 9.229, 5.805], [0.079, 6.951, 9.125], [1.438, 9.668, 3.414], [4.768, 8.018, 7.317], [6.712, 4.33, 9.745], [10.329, 9.847, 2.717], [7.248, 7.816, 6.432], [4.547, 6.003, 5.552], [4.639, 2.445, 0.386], [8.94, 6.092, 5.259], [9.839, 2.474, 1.77], [9.176, 3.502, 5.986], [6.061, 0.467, 1.548], [2.512, 7.558, 1.831], [10.311, 4.721, 7.988], [8.032, 10.622, 3.703], [1.511, 5.186, 2.857], [2.233, 4.107, 5.141], [9.179, 8.625, 4.815], [2.198, 8.928, 7.995], [4.202, 9.125, 9.516], [2.612, 7.743, 4.8], [3.104, 6.632, 8.627], [2.773, 1.492, 4.972], [0.966, 0.06, 7.755], [2.18, 2.41, 7.607], [11.147, 4.012, 0.03], [9.919, 1.006, 4.226], [7.343, 1.72, 3.893], [4.237, 10.983, 3.291], [6.293, 1.588, 8.179], [8.112, 0.553, 6.091], [7.964, 4.239, 3.759], [5.952, 9.177, 2.245], [8.396, 8.282, 2.255], [10.169, 5.053, 2.337], [9.688, 7.54, 7.258], [5.315, 8.703, 4.929], [0.911, 9.556, 0.895], [6.24, 10.167, 7.135], [6.924, 4.671, 6.2], [5.35, 0.881, 5.605], [5.455, 3.63, 4.019], [4.658, 6.677, 2.921], [4.174, 10.257, 0.71], [7.02, 1.735, 10.811], [0.067, 7.067, 1.141], [3.209, 10.403, 6.003], [4.685, 7.432, 0.366], [10.941, 2.213, 7.249], [0.607, 2.133, 9.612], [1.648, 4.633, 9.742], [1.974, 7.585, 10.749], [8.757, 2.696, 8.61], [0.497, 0.492, 2.172], [2.044, 2.837, 0.255], [0.486, 2.885, 3.672], [7.14, 6.455, 0.674], [0.123, 7.34, 3.954], [6.696, 3.029, 1.76], [3.659, 5.17, 0.908], [8.634, 4.229, 0.265], [4.468, 3.427, 6.659]], "Si": [[6.853, 3.141, 3.345], [1.343, 8.001, 0.774], [8.362, 0.636, 4.479], [3.844, 6.664, 1.515], [0.994, 3.396, 10.565], [0.828, 1.654, 8.068], [5.142, 10.582, 2.006], [9.957, 3.97, 1.127], [9.76, 3.279, 7.478], [3.573, 8.171, 8.366], [1.205, 8.46, 4.481], [8.276, 4.64, 5.291], [1.821, 3.778, 3.601], [6.114, 1.888, 0.767], [0.44, 10.263, 2.286], [5.921, 8.728, 6.46], [8.761, 7.551, 5.937], [8.957, 9.325, 3.374]]}}, "run_times": ["melt and quench on the learned potential PET-MAD-S 1.6 (with VASP's single points, to correct its pressure), 6 runs (99 to 102 atoms): 4,145 to 9,269 s each on 4 vCPUs (AMD EPYC, Intel Xeon).", "r²SCAN+rVV10 relaxation in VASP, 6 runs (99 to 102 atoms): 700 to 1,730 s each on 16 vCPUs (AMD EPYC, Intel Xeon).", "r²SCAN response to a field in VASP, 4 runs (99 to 102 atoms): 1,084 to 2,970 s each on 16 vCPUs (AMD EPYC, Intel Xeon).", "r²SCAN+rVV10 force constants in VASP, 4 runs (99 to 102 atoms): 1,017 to 1,683 s each on 16 vCPUs (AMD EPYC, Intel Xeon).", "r²SCAN+rVV10 elastic constants in VASP, 6 runs (99 to 102 atoms): 1,732 to 3,331 s each on 16 vCPUs (AMD EPYC, Intel Xeon).", "HSE06 levels in VASP, 4 runs (99 to 102 atoms): 198 to 269 s each on 16 vCPUs (AMD EPYC, Intel Xeon).", "r²SCAN optical spectrum in VASP, 4 runs (99 to 102 atoms): 533 to 1,313 s each on 16 vCPUs (AMD EPYC, Intel Xeon).", "r²SCAN response to a field in VASP (again, by damped steps, as the Born charges had missed their sum rule), 2 runs (99 atoms): 1,454 to 3,279 s each on 16 vCPUs (AMD EPYC, Intel Xeon)."]}